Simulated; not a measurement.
{"formula": "Sr3La(CN2)2F5", "space_group": "Cm", "property": "infrared spectrum", "method": {"name": "r²SCAN, from the harmonic vibrations at Γ and the Born charges", "program": "dft", "known_error": "In our tests of r²SCAN on 200 measured infrared and Raman lines of 41 crystals, half of the frequencies were within 1.6% and nine in ten within 7%, soft ones worst, but no intensity was compared with a measurement."}, "notes": ["By symmetry, the optical modes are 23A′ + 19A″, seen in both Raman and infrared spectra.", "Only a few kinds of bond are examined in naming a mode's motion, so it may also stretch others.", "The lines are at their harmonic, transverse frequencies. Stability away from Γ wasn't calculated. Intensities are areas, averaged over directions and for a mole of the formula as it's written. A relative one has the largest as 100. Brackets give the direction of the field that is absorbed. Only the main shares of the kinetic energy are given.", "The remaining notes are on the crystal's structure and ground state.", "The gap in r²SCAN is typically 20 to 30% too narrow, by our tests."], "values": {"infrared_active_lines": 42, "strongest_line_cm-1": 2054, "its_intensity_km_per_mol": 4421, "total_intensity_km_per_mol": 9859, "highest_polar_longitudinal_frequency_cm-1": 2127, "lines": [{"frequency_cm-1": 93, "symmetry": "A″ (∥ b)", "relative_intensity": 1, "raman_active": true, "kinetic_energy": "Sr 44%, N 35%"}, {"frequency_cm-1": 95, "symmetry": "A′ (⊥ b)", "relative_intensity": 4, "raman_active": true, "kinetic_energy": "N 52%, Sr 28%"}, {"frequency_cm-1": 107, "symmetry": "A″ (∥ b)", "relative_intensity": 0, "raman_active": true, "kinetic_energy": "Sr 76%"}, {"frequency_cm-1": 108, "symmetry": "A″ (∥ b)", "relative_intensity": 0, "raman_active": true, "kinetic_energy": "Sr 79%"}, {"frequency_cm-1": 134, "symmetry": "A′ (⊥ b)", "relative_intensity": 2, "raman_active": true, "kinetic_energy": "Sr 50%, La 25%, N 16%"}, {"frequency_cm-1": 142, "symmetry": "A″ (∥ b)", "relative_intensity": 2, "raman_active": true, "kinetic_energy": "Sr 32%, N 32%, La 21%"}, {"frequency_cm-1": 146, "symmetry": "A′ (⊥ b)", "relative_intensity": 0, "raman_active": true, "kinetic_energy": "Sr 61%, La 33%"}, {"frequency_cm-1": 156, "symmetry": "A′ (⊥ b)", "relative_intensity": 4, "raman_active": true, "kinetic_energy": "N 39%, Sr 39%"}, {"frequency_cm-1": 158, "symmetry": "A″ (∥ b)", "relative_intensity": 0, "raman_active": true, "kinetic_energy": "Sr 58%, N 27%"}, {"frequency_cm-1": 168, "symmetry": "A′ (⊥ b)", "relative_intensity": 0, "raman_active": true, "kinetic_energy": "La 49%, Sr 43%"}, {"frequency_cm-1": 168, "symmetry": "A″ (∥ b)", "relative_intensity": 2, "raman_active": true, "kinetic_energy": "N 55%, Sr 31%"}, {"frequency_cm-1": 171, "symmetry": "A′ (⊥ b)", "relative_intensity": 0, "raman_active": true, "kinetic_energy": "Sr 87%"}, {"frequency_cm-1": 181, "symmetry": "A″ (∥ b)", "relative_intensity": 0, "raman_active": true, "kinetic_energy": "F 80%"}, {"frequency_cm-1": 193, "symmetry": "A′ (⊥ b)", "relative_intensity": 5, "raman_active": true, "kinetic_energy": "Sr 42%, N 29%, F 16%"}, {"frequency_cm-1": 193, "symmetry": "A″ (∥ b)", "relative_intensity": 6, "raman_active": true, "kinetic_energy": "F 50%, N 27%"}, {"frequency_cm-1": 203, "symmetry": "A′ (⊥ b)", "relative_intensity": 2, "raman_active": true, "kinetic_energy": "F 48%, N 19%, Sr 16%"}, {"frequency_cm-1": 209, "symmetry": "A′ (⊥ b)", "relative_intensity": 7, "raman_active": true, "kinetic_energy": "F 51%, N 18%"}, {"frequency_cm-1": 221, "symmetry": "A′ (⊥ b)", "relative_intensity": 13, "raman_active": true, "kinetic_energy": "F 75%"}, {"frequency_cm-1": 225, "symmetry": "A″ (∥ b)", "relative_intensity": 5, "raman_active": true, "kinetic_energy": "F 73%, N 16%"}, {"frequency_cm-1": 237, "symmetry": "A′ (⊥ b)", "relative_intensity": 2, "raman_active": true, "kinetic_energy": "F 48%, N 36%"}, {"frequency_cm-1": 241, "symmetry": "A″ (∥ b)", "relative_intensity": 2, "raman_active": true, "kinetic_energy": "F 55%, N 35%"}, {"frequency_cm-1": 253, "symmetry": "A″ (∥ b)", "relative_intensity": 10, "raman_active": true, "kinetic_energy": "F 56%, N 32%"}, {"frequency_cm-1": 263, "symmetry": "A′ (⊥ b)", "relative_intensity": 2, "raman_active": true, "kinetic_energy": "F 77%, N 18%"}, {"frequency_cm-1": 265, "symmetry": "A′ (⊥ b)", "relative_intensity": 4, "raman_active": true, "kinetic_energy": "F 54%, N 38%"}, {"frequency_cm-1": 272, "symmetry": "A″ (∥ b)", "relative_intensity": 0, "raman_active": true, "kinetic_energy": "F 47%, N 38%"}, {"frequency_cm-1": 279, "symmetry": "A′ (⊥ b)", "relative_intensity": 0, "raman_active": true, "kinetic_energy": "F 90%"}, {"frequency_cm-1": 294, "symmetry": "A′ (⊥ b)", "relative_intensity": 3, "raman_active": true, "kinetic_energy": "F 79%"}, {"frequency_cm-1": 302, "symmetry": "A″ (∥ b)", "relative_intensity": 0, "raman_active": true, "kinetic_energy": "F 50%, N 38%"}, {"frequency_cm-1": 303, "symmetry": "A″ (∥ b)", "relative_intensity": 0, "raman_active": true, "kinetic_energy": "F 64%, N 24%"}, {"frequency_cm-1": 312, "symmetry": "A′ (⊥ b)", "relative_intensity": 0, "raman_active": true, "kinetic_energy": "F 73%, N 20%"}, {"frequency_cm-1": 313, "symmetry": "A″ (∥ b)", "relative_intensity": 0, "raman_active": true, "kinetic_energy": "F 87%"}, {"frequency_cm-1": 322, "symmetry": "A′ (⊥ b)", "relative_intensity": 0, "raman_active": true, "kinetic_energy": "F 96%"}, {"frequency_cm-1": 332, "symmetry": "A′ (⊥ b)", "relative_intensity": 0, "raman_active": true, "kinetic_energy": "F 62%, N 34%"}, {"frequency_cm-1": 387, "symmetry": "A′ (⊥ b)", "relative_intensity": 0, "raman_active": true, "kinetic_energy": "F 67%, N 30%"}, {"frequency_cm-1": 656, "symmetry": "A′ (⊥ b)", "relative_intensity": 2, "raman_active": true, "kinetic_energy": "C 68%, N 32%", "motion": "bends CN₂ groups"}, {"frequency_cm-1": 671, "symmetry": "A″ (∥ b)", "relative_intensity": 0, "raman_active": true, "kinetic_energy": "C 68%, N 32%", "motion": "bends CN₂ groups"}, {"frequency_cm-1": 677, "symmetry": "A′ (⊥ b)", "relative_intensity": 1, "raman_active": true, "kinetic_energy": "C 69%, N 31%", "motion": "bends CN₂ groups"}, {"frequency_cm-1": 678, "symmetry": "A″ (∥ b)", "relative_intensity": 0, "raman_active": true, "kinetic_energy": "C 68%, N 32%", "motion": "bends CN₂ groups"}, {"frequency_cm-1": 1310, "symmetry": "A″ (∥ b)", "relative_intensity": 0, "raman_active": true, "kinetic_energy": "N 100%", "motion": "stretches C–N symmetrically"}, {"frequency_cm-1": 1312, "symmetry": "A′ (⊥ b)", "relative_intensity": 0, "raman_active": true, "kinetic_energy": "N 100%", "motion": "stretches C–N symmetrically"}, {"frequency_cm-1": 2037, "symmetry": "A′ (⊥ b)", "relative_intensity": 40, "raman_active": true, "kinetic_energy": "C 71%, N 29%", "motion": "stretches C–N antisymmetrically"}, {"frequency_cm-1": 2054, "symmetry": "A″ (∥ b)", "relative_intensity": 100, "raman_active": true, "kinetic_energy": "C 71%, N 29%", "motion": "stretches C–N antisymmetrically"}]}, "structure": {"cell": {"a": 6.573, "b": 11.541, "c": 6.548, "beta": 119.81}, "sites": [["Sr", "2a", 0, 0, 0], ["Sr", "4b", 0.1735, 0.3418, 0.3314], ["La", "2a", 0.3319, 0, 0.6646], ["C", "4b", 0.1861, 0.2486, 0.8235], ["N", "4b", 0.1132, 0.3363, 0.7015], ["N", "4b", 0.2604, 0.1604, 0.9427], ["F", "2a", 0.4129, 0, 0.3367], ["F", "2a", 0.6592, 0, 0.0682], ["F", "2a", 0.924, 0, 0.5884], ["F", "4b", 0.061, 0.1383, 0.336]], "relaxed_in": "r²SCAN", "starting_structure": "a calculated one from the Materials Project"}, "ground_state": {"method": "r²SCAN", "program": "dft", "energy_above_hull_meV_per_atom": 0, "magnetic_order": "none"}, "notes_on_the_results": {"notes": ["The Born charges, as means over directions and each element's atoms, are 2.53 for Sr, 4.21 for La, 1.35 for C, −1.93 for N and −1.36 for F. A line's dipole needn't follow from the mean Born charges, since their principal values run from −0.27 to 4.42 for C and from −3.67 to −0.94 for N."]}, "run_times": {"this_property": ["r²SCAN DFPT Γ-point phonons, permittivity and Born charges with their ground state (15 atoms, 48 k-points, further k-points of its own for the field's response): 49 s on 16 vCPUs (Intel Xeon)."]}}